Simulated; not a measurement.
{"formula": "Tl2MnGeBr6", "space_group": "R-3", "property": "band gap", "method": {"name": "HSE06, without phonons or spin–orbit coupling, but for the values that name the coupling", "program": "dft", "known_error": "In our tests on 44 magnetic insulators of 3d metals, HSE06 missed the measured gap, mostly an edge of absorption, by 0.7 eV on average, and was usually too wide."}, "notes": ["Whether the gap is direct is judged in the zone of the magnetic cell, which is twice as large as the crystal's primitive cell and folds its bands.", "Excitations within a partly filled d shell can absorb light far below this gap.", "That is with the moments along c, and is only an estimate, since a magnet's band edges may be other states in the two methods.", "The remaining notes are on the crystal's structure and ground state.", "r²SCAN+U+rVV10 can choose the wrong magnetic order, or give one to a crystal that really has none."], "structure": {"cell": {"a": 7.622, "c": 17.997}, "sites": [["Tl", "6c", 0, 0, 0.2464], ["Mn", "3a", 0, 0, 0], ["Ge", "3b", 0, 0, 0.5], ["Br", "18f", 0.0082, 0.4354, 0.7494]], "relaxed_in": "r²SCAN+U+rVV10 (U = 1.7 eV on Mn)", "starting_structure": "a calculated one from the Alexandria database"}, "values": {"band_gap_eV": 3.06, "gap_type": "indirect", "least_direct_gap_eV": 3.15, "band_gap_with_spin_orbit_eV": 3.03, "sizes_of_the_largest_moments_within_atomic_spheres_μB": {"Mn": 4.52}}, "ground_state": {"method": "r²SCAN+U+rVV10", "program": "dft", "energy_above_hull_meV_per_atom": 48, "band_gap_eV": 2.58, "band_gap_with_spin_orbit_eV": 2.55, "magnetic_order": "antiferromagnetic"}, "notes_on_the_results": {"notes": ["The gap with spin–orbit coupling is HSE06's, less the 0.03 eV that the coupling takes from the gap in r²SCAN+U+rVV10 on this structure."]}, "run_times": {"this_property": ["HSE06 single point with band energies (20 atoms, 18 k-points, bands at 7 k-points, spin-polarised): 89 s on 32 vCPUs (Intel Xeon).", "PBEsol+U single point (20 atoms, 4 k-points, spin-polarised): 20 s on 4 vCPUs (Intel Xeon).", "HSE06 single point (20 atoms, 18 k-points, spin-polarised): 32 s on 32 vCPUs (Intel Xeon).", "Together these used 66 vCPU-minutes."]}}